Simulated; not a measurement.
{"formula": "Mg2Ag2Al", "space_group": "C2/c", "property": "relaxed structure and formation energy", "method": {"name": "r²SCAN", "program": "our DFT code", "known_error": "On alloys and other crystals with few anions or none in our tests, it missed measured formation enthalpies by 0.05 eV per atom and volumes by 1.5% on average. Its competing phases and elements may have used any of our builds. Put on one zero, their energies agreed within 0.13 meV per atom in nine of ten, but about one magnetic run in fifty ended in another state."}, "notes": ["The hull is built from a list of measured and predicted phases of these elements, in the same method. Most of those were relaxed by a learned potential and then loosely by DFT, which in a few left the potential's cell as it was.", "In our tests the cohesive energies of 22 transition metals missed by 0.4 eV per atom on average, and a compound carries its elements' errors in proportion.", "The states at the Fermi level are averaged over about 0.1 eV.", "The formation energy is relative to hcp Mg, fcc Ag and fcc Al.", "Our list of phases has no other structure of this formula, so none was compared."], "structure": {"cell": {"a": 9.894, "b": 5.141, "c": 7.506, "beta": 109.7}, "sites": [["Mg", "8f", 0.1839, 0.1515, 0.1476], ["Ag", "8f", 0.1049, 0.3335, 0.4602], ["Al", "4e", 0, 0.7697, 0.25]], "relaxed_in": "r²SCAN", "before_relaxation": {"source": "a calculated one from the Alexandria database", "space_group": "C2/c", "cell": {"a": 10.07, "b": 5.166, "c": 7.515, "beta": 109.76}, "sites": [["Mg", "8f", 0.1851, 0.1521, 0.147], ["Ag", "8f", 0.1045, 0.3327, 0.4583], ["Al", "4e", 0, 0.7762, 0.25]]}}, "values": {"formation_energy_eV_per_atom": -0.13, "energy_above_hull_meV_per_atom": 46, "cohesive_energy_eV_per_atom": 2.68, "band_gap_eV": 0.0, "states_at_fermi_level_per_eV_per_atom": 0.26, "unenhanced_sommerfeld_coefficient_mJ_per_K2_per_mol_of_atoms": 0.6, "density_g_per_cm3": 5.38, "volume_Å3_per_atom": 17.97, "magnetic_order": "none", "dimensions_of_bonding": 3, "is_polar": false, "nearest_neighbours_Å": {"Ag–Al": 2.74, "Mg–Ag": 2.84}, "neighbours": {"Mg": "6 Ag at 2.84 to 2.98 Å, 3 Al (2 at 2.95 and 1 at 3.02 Å) and 3 Mg (2 at 3.05 and 1 at 3.10 Å) [anticuboctahedron]", "Ag": "3 Al (1 at 2.74, 1 at 2.76 and 1 at 3.30 Å), 6 Mg at 2.84 to 2.98 Å and 3 Ag (1 at 2.86, 1 at 2.90 and 1 at 3.14 Å) [anticuboctahedron]", "Al": "6 Ag (2 at 2.74, 2 at 2.76 and 2 at 3.30 Å) and 6 Mg (4 at 2.95 and 2 at 3.02 Å) [anticuboctahedron]"}, "lowest_mixture_of_other_formulas": [{"formula": "MgAgAl", "space_group": "Cmcm", "share_of_atoms": 0.6, "formation_energy_eV_per_atom": -0.153, "structure_is_from": "our own calculations"}, {"formula": "MgAg", "space_group": "Pm-3m", "share_of_atoms": 0.4, "formation_energy_eV_per_atom": -0.211, "structure_is_from": "the Materials Project"}], "energy_above_that_mixture_meV_per_atom": 46}, "repeats": [{"of": "relaxation and ground state", "report": ["VASP relaxed Mg₂Ag₂Al again in r²SCAN, from our DFT code's structure but with its own starting spins, with VASP's own PAW files and energies of the elements. Our DFT code's values are in brackets.", "It has space group C2/c, with a = 9.907 Å (9.894 Å), b = 5.103 Å (5.141 Å), c = 7.507 Å (7.506 Å), β = 110.03° (109.70°), and no atom shifted by more than 0.028 Å within the cell.", "Formation energy: −0.133 eV per atom (−0.130).", "Volume: 17.83 Å³ per atom (17.97).", "Gap: 0.00 eV (0.00)."], "run_times": {"this_calculation": ["The learned potential PET-OMat, finite-difference Hessian to precondition DFT's relaxation, 2 runs (10 atoms): 14 to 16 s each on 4 vCPUs (AMD EPYC)."]}}], "notes_on_the_results": {"notes": ["DFT reaches this structure both by itself and after a learned potential has taken the relaxation's first steps. No distortion of lower symmetry was looked for, except any that an order of spins or orbitals brings, so the crystal may be unstable against one.", "No lower state came from starting with parallel or opposed spins."]}, "run_times": {"relaxation_and_ground_state": ["The learned potential PET-MAD, first guess at the structure, which DFT may not use (10 atoms): 21 s on 4 vCPUs (AMD EPYC).", "Our DFT code, r²SCAN single point, 4 runs (10 atoms): from 9 s (192 k-points, light settings) to 14 s (72 k-points, spin-polarised) on 4 vCPUs (AMD EPYC), summing to 49 s.", "Our DFT code, r²SCAN single point, 9 runs: from 7 s (10 atoms, 192 k-points, spin-polarised, light settings) to 21 s (20 atoms, 120 k-points, spin-polarised, light settings) on 16 vCPUs (AMD EPYC), summing to 1.8 min.", "Our DFT code, r²SCAN relaxation, 3 runs (10 atoms): from 8 s (98 k-points, 4 steps) to 16 s (480 k-points, 5 steps) on 16 vCPUs (AMD EPYC), summing to 37 s.", "Our DFT code, r²SCAN single point with band energies (10 atoms, 240 k-points, bands at 388 k-points): 13 s on 16 vCPUs (AMD EPYC).", "Together these used 47 vCPU-minutes."]}}